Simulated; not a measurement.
{"formula": "CuCdVO4", "space_group": "Cmcm", "property": "lattice thermal conductivity", "of": {"temperature_K": 300}, "method": {"name": "the phonons' Boltzmann equation with three-phonon, four-phonon and isotope scattering, and wave-like tunnelling between branches, on forces from r²SCAN", "program": "The DFT code, phono3py 4.13 and FourPhonon 1.3, with our own scripts for the force constants", "known_error": "In our tests near 300 K, some in PBEsol, crystals that were too anharmonic for this method or had imaginary modes came out at 0.3 to 4 times the measured value."}, "notes": ["An element's sites are numbered in the order in which the structure lists them.", "Wavevectors q are in the reciprocal axes of the conventional cell. After ≡ comes the shortest equivalent one.", "The remaining notes are on the crystal's structure and ground state.", "r²SCAN binds monovalent Cu in oxides too weakly against divalent Cu and the metal, by about 0.1 eV for each Cu atom in our test against measurement. So it makes Cu₂O unstable against CuO and Cu, though the real one is stable.", "r²SCAN puts Cu's and Ag's filled d levels too high, so such a compound's gap is typically 0.8 to 1.5 eV too narrow, and can close."], "caution": "Some of these results are doubtful; see the notes after them.", "values": {"conductivity_W_per_m_K": null}, "structure": {"cell": {"a": 5.982, "b": 8.996, "c": 6.492}, "sites": [["Cu", "4c", 0, 0.3075, 0.25], ["Cd", "4a", 0, 0, 0], ["V", "4c", 0, 0.6344, 0.25], ["O", "8f", 0, 0.2585, 0.5323], ["O", "8g", 0.2333, 0.5174, 0.25]], "relaxed_in": "r²SCAN", "starting_structure": "a measured one from the Crystallography Open Database"}, "ground_state": {"method": "r²SCAN", "program": "dft", "energy_above_hull_meV_per_atom": 27, "magnetic_order": "none"}, "notes_on_the_results": {"notes": ["The conductivity isn't settled, since at 300 K the calculated widths of its phonons are on average 16.1% of their frequencies, counting none as over 100%, and we trust this perturbation theory only up to 8%. Without four-phonon scattering, whose calculated rates are unsure once they are so high, the mean width would be 5.4%. The fitted force constants give no imaginary phonon.", "The solution itself came to 1.36 W/(m K), as a mean over directions. That and the figures below may be far off, and count as no values. In our tests, crystals that were too anharmonic mostly came out at 0.4 to 0.9 times their measured conductivities, but CuI at 4 times. The force constants were fitted to the forces in 100 randomly displaced supercells, with Born charges found by perturbation theory with r²SCAN.", "By direction, the solution came to 1.15 W/(m K) along a, 0.77 along b and 2.14 along c.", "The heat capacity is 2.62 MJ/(m³ K). In displacements as large as classical thermal motion's, the cubic forces are 18% of the harmonic ones. The strongest bonds set that figure, which says little of a loosely held atom. Over all the modes, most of which carry little heat, the phonons' widths are on average 16.1% of their frequencies, and would be 5.4% without four-phonon scattering. Four-phonon collisions make 39% of the scattering of those that carry the heat.", "Half of the heat is carried by phonons below 105 cm⁻¹, and nine tenths below 358, in a spectrum that reaches 868 and whose widest gap runs from 479 to 673. Half is carried by free paths of over 1.7 nm, in modes that hold 4.1% of the heat capacity. Half is carried by phonons that are faster than 2.2 km/s, and half by those that live longer than 0.76 ps. These medians follow whichever modes still carry the heat, so more scattering can raise them. Those figures are of the mean over directions. In the worst one, half of the heat is carried by modes that hold 0.17% of the heat capacity, and the carriers' velocities have a median component that way of 1.6 km/s, and their lifetimes a median of 3.7 ps. In the best, those are 3.2%, 2.2 km/s and 0.58 ps.", "By frequency, in steps of 50 cm⁻¹ from zero, the shares of the heat are 29, 18, 22, 8, 6, 1, 4, 6 and 2%, with 4% above 450. By branch, counted from the lowest at each wavevector, the first 6 carry 13, 16, 2, 2, 3 and 4%, and the other 36 together 61%.", "These are the 8 modes with the largest shares of the heat on this mesh of 630 wavevectors, each with its number of equivalent wavevectors, its frequency, speed and lifetime, and their joint share: branch 2 at q = (0, 1/5, 0), ×2, 15 cm⁻¹, 1.9 km/s, 51 ps, 3.2%; branch 1 at q = (0, 0, 1/7), ×2, 16 cm⁻¹, 2.2 km/s, 39 ps, 3.1%; branch 2 at q = (0, 0, 1/7), ×2, 18 cm⁻¹, 2.5 km/s, 26 ps, 2.7%; branch 2 at q = (1/9, 0, 0), ×2, 16 cm⁻¹, 2.5 km/s, 29 ps, 2.5%; branch 2 at q = (0, 1/5, 1/7), ×4, 30 cm⁻¹, 2.8 km/s, 9.5 ps, 2.1%; branch 1 at q = (1/9, 0, 0), ×2, 12 cm⁻¹, 1.9 km/s, 37 ps, 1.8%; branch 1 at q = (1/9, 1/5, 0), ×4, 21 cm⁻¹, 2.2 km/s, 13 ps, 1.7%; branch 1 at q = (1/9, 0, 1/7), ×4, 19 cm⁻¹, 2.0 km/s, 12 ps, 1.3%. The modes nearest Γ also stand for the longer waves that the mesh misses, so their shares, and those of the lowest frequencies, depend on the mesh. The four-phonon rates are sampled at random, so the lifetime and share of a mode that is scattered mostly that way can be far off.", "It would be 92% higher without four-phonon scattering, the same with one isotope of each element, and the same by relaxation times. The rise without four-phonon scattering is more than those collisions' share suggests, partly since it rests on modes with little other scattering, which are sampled coarsely. Tunnelling between modes gives 35% of it, or 0.48 W/(m K), which is left out of the shares of the heat above. Our own correction for the longest sound waves, which phono3py's mesh samples poorly, gives 6% of the conductivity. In grains of 100 nm, whose walls scatter every phonon, it is 1.26 W/(m K), or 93% as much. That includes 0.48 W/(m K) of tunnelling, which was calculated again with the walls' scattering added to the modes' widths. Of the heat in those grains, tunnelling aside, half is carried below 117 cm⁻¹ and nine tenths below 367, and the lowest three branches carry 23%. With tunnelling, the conductivity within such a grain is 1.07 W/(m K) along a, 0.69 along b and 2.03 along c. Tunnelling isn't calculated again for the mean values without four-phonon scattering and with one isotope of each element, but is held at 0.48 W/(m K).", "By the fitted force constants, the lowest optical mode at Γ is 43 cm⁻¹, moving the atoms mostly along a, with 69% of its kinetic energy on Cu, 15% on O (15% on O2) and 14% on Cd; and the lowest mode of the waves that double the cell, at the zone-boundary point q = (1, 0, 0) ≡ (0, 1, 0), is 42 cm⁻¹, moving the atoms mostly along a, with 92% of its kinetic energy on Cu. A mode can be low because its atoms are heavy, so these shares needn't show which atom is held most loosely.", "At 300 K its phonons are strongly damped. Heat then also shifts their frequencies, which is left out, and can change the value by a third or more.", "A separate calculation of its harmonic spectrum, by frozen waves, found no imaginary mode at its own wavevectors."]}, "run_times": {"this_property": ["Drawing of randomly displaced supercells: 2 s on 4 vCPUs (AMD EPYC).", "r²SCAN single point, 86 runs: from 8 s (70 atoms, 6 k-points) to 31 s (70 atoms, 18 k-points) on 16 vCPUs, summing to 21 min.", "r²SCAN single point, 18 runs (42 atoms): from 19 s (2×2×2 k-mesh) to 31 s (12 k-points) on 4 vCPUs (AMD EPYC), summing to 7.5 min.", "r²SCAN DFPT permittivity and Born charges with their ground state (14 atoms, 144 k-points, further k-points of its own for the field's response): 19 s on 16 vCPUs (AMD EPYC).", "phono3py and FourPhonon, phonon Boltzmann transport with three-phonon scattering and randomly sampled four-phonon processes, after a fit of force constants to given forces (14 atoms, 630 three-phonon q-points): 4.6 min on 16 vCPUs (Intel Xeon).", "Together these used 7.4 vCPU-hours."]}}